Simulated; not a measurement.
{"formula": "CaTiGe2O7", "space_group": "C2", "property": "electronic permittivity and Born charges", "method": {"name": "HSE06 perturbation theory, with the ions held, on the structure from r²SCAN", "program": "dft", "known_error": "In our tests of HSE06 on 19 crystals without moments, the electronic permittivity was typically 2% from the measured one, and at worst 35% too low."}, "notes": ["The indices and the reflectance, at normal incidence, hold well below the gap and above the vibrations, and the polarisability is by Clausius and Mossotti's relation. A single permittivity is a mean over directions, and the single index and the reflectance follow from the mean electronic permittivity. The principal indices are listed lowest first, and the birefringence is their spread.", "Tensors have x along a and y in the plane of a and b, and a Born tensor is that of the atom at its site's listed position, with a row for each direction of the field. An element's sites are numbered in the structure's order.", "The structure's stability wasn't tested in HSE06.", "The remaining notes are on the crystal's structure and ground state.", "In a wide-gap oxide of Ti, V, Nb, Ta, Mo or W, the gap in r²SCAN is typically 0 to 15% below the measured edge of absorption, by our tests."], "caution": "The crystal's structure or ground state is in some doubt; see the notes after the results.", "values": {"electronic_permittivity": 3.64, "refractive_index": 1.91, "principal_refractive_indices": [1.891, 1.899, 1.933], "birefringence": 0.041, "reflectance_below_the_gap": 0.097, "electronic_polarisability_Å3_per_formula_unit": 15.2, "electronic_permittivity_tensor": [[3.68, 0, 0.08], [0, 3.61, 0], [0.08, 0, 3.63]], "born_charges_e": [{"site": "Ca", "mean": 2.48, "tensor": [[2.71, 0, 0.27], [0, 2.57, 0], [0.2, 0, 2.15]]}, {"site": "Ti", "mean": 5.44, "tensor": [[5.72, 0, 0.17], [0, 5.24, 0], [0.25, 0, 5.36]]}, {"site": "Ge", "mean": 3.83, "tensor": [[3.87, -0.61, -0.04], [-0.5, 3.66, -0.49], [-0.03, -0.24, 3.95]]}, {"site": "O1", "mean": -2.03, "tensor": [[-3.05, 0, 0.41], [0, -1.46, 0], [0.55, 0, -1.57]]}, {"site": "O2", "mean": -2.17, "tensor": [[-1.71, -0.26, -0.67], [-0.26, -2.16, -0.44], [-0.7, -0.49, -2.64]]}, {"site": "O3", "mean": -2.34, "tensor": [[-1.86, 0.89, -0.57], [0.93, -2.95, 1.33], [-0.66, 1.24, -2.2]]}, {"site": "O4", "mean": -2.27, "tensor": [[-3.0, -0.44, 0.86], [-0.43, -1.73, 0.63], [0.89, 0.58, -2.08]]}]}, "structure": {"cell": {"a": 6.869, "b": 8.44, "c": 4.776, "beta": 100.44}, "sites": [["Ca", "2a", 0, 0, 0], ["Ti", "2a", 0, 0.5968, 0], ["Ge", "4c", 0.2222, 0.2732, 0.4259], ["O", "2b", 0, 0.1869, 0.5], ["O", "4c", 0.1097, 0.7848, 0.2598], ["O", "4c", 0.1705, 0.4493, 0.2317], ["O", "4c", 0.2182, 0.6253, 0.8014]], "relaxed_in": "r²SCAN", "starting_structure": "a calculated one from the Alexandria database"}, "ground_state": {"method": "r²SCAN", "program": "dft", "energy_above_hull_meV_per_atom": 29, "magnetic_order": "none"}, "notes_on_the_results": {"notes": ["The remaining notes are on the crystal's structure and ground state.", "In a separate calculation of its elastic constants at 0 K, a strain lowered the structure's energy, so it came out mechanically unstable. These values are for it undistorted."]}, "run_times": {"this_property": ["HSE06 single point (11 atoms, 24 k-points): 12 s on 16 vCPUs (AMD EPYC).", "HSE06 DFPT permittivity and Born charges with their ground state (11 atoms, 24 k-points, further k-points of its own for the field's response): 32 s on 16 vCPUs (Intel Xeon).", "Together these used 12 vCPU-minutes."]}}